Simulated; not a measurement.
{"formula": "LaNi5", "space_group": "P6/mmm", "property": "the elastic constants, and the bulk, shear and Young's moduli, in HSE06", "method": {"name": "small strains in HSE06, starting from the crystal as relaxed in HSE06", "program": "dft", "run_in": "HSE06", "in_general": "The crystal is relaxed in HSE06, with D3 dispersion if its ground state is in HSE06+D3 or has layers, chains or molecules, and strained slightly along each independent direction, in its magnetic order. Each cell's atoms are relaxed on a coarse k-mesh, and r²SCAN's change of stress on a fine one corrects for that, except in magnetic, correlated or nearly gapless insulators. The moduli are Hill's means at 0 K. The DFT code relaxes the crystal and each strained cell's atoms, and gives the stresses. Our own scripts combine them and fit the constants.", "caveats": ["Those differ slightly, which adds to the error of any difference between the runs, and can by itself fail a check."]}, "caution": "Some of these results are doubtful; see the notes after them.", "values": {"bulk_modulus_in_HSE06_in_GPa": 111, "shear_modulus_in_HSE06_in_GPa": null, "Young's_modulus_in_HSE06_in_GPa": null}, "structure": {"cell": {"a": 4.993, "c": 4.086}, "sites": [["La", "1a", 0, 0, 0], ["Ni", "2c", "1/3", "2/3", 0], ["Ni", "3g", 0.5, 0, 0.5]], "relaxed_in": "HSE06", "starting_structure": "a measured one from the Crystallography Open Database"}, "notes_on_the_results": {"notes": ["There are no reliable elastic constants in HSE06. The stiffness against some strain depends too strongly on the k-mesh. With 32 k-points on the coarse mesh in place of 24, the bulk and shear moduli are 108 and 31.1 GPa, and single strains' stiffnesses move by up to 71%.", "A linear fit to the stresses all the same gives, in GPa, C₁₁ = 165, C₁₂ = 94.9, C₁₃ = 69.3, C₃₃ = 200, C₄₄ = 50.1 (atoms relaxed under strains of about 2%, x along a and y in the plane of a and b, averaged over magnetic domains). Hill's mean of those gives a bulk modulus of 111 GPa and a shear modulus of 45.6 GPa. These numbers may be far off, and don't count as results.", "Of them, the bulk modulus does hold on both meshes."], "on_the_method": {"caveats": ["There are no reliable elastic constants in HSE06. The stiffness against some strain depends too strongly on the k-mesh. With 32 k-points on the coarse mesh in place of 24, the bulk and shear moduli are 108 and 31.1 GPa, and single strains' stiffnesses move by up to 71%."]}}, "run_times": {"this_calculation": ["r²SCAN relaxation in a fixed cell for the elastic constants, 14 runs (12 atoms, 1,176 k-points, spin-polarised): from 3.8 min (4 steps) to 34 min (5 steps) on 16 vCPUs, summing to 2.1 h.", "HSE06 relaxation in a fixed cell for the elastic constants, 8 runs (12 atoms, 24 k-points, spin-polarised): from 7.2 min (4 steps) to 26 min (5 steps) on 16 vCPUs, summing to 95 min.", "r²SCAN single point for the elastic constants, 24 runs (12 atoms, spin-polarised): from 11 s (32 k-points) to 16 s (24 k-points) on 4 vCPUs (AMD EPYC), summing to 5.3 min.", "r²SCAN single point for the elastic constants, 14 runs (12 atoms, 1,176 k-points, spin-polarised): 61 s to 4.5 min each on 16 vCPUs, summing to 30 min.", "r²SCAN single point for the elastic constants (12 atoms, 32 k-points, spin-polarised): 27 s on 4 vCPUs (AMD EPYC).", "HSE06 single point for the elastic constants, 6 runs (12 atoms, 32 k-points, spin-polarised): 3.6 to 17 min each on 16 vCPUs, summing to 65 min.", "Together these used 85 vCPU-hours."]}}